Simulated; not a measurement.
{"formula": "Ag2Ru2O7", "space_group": "Fd-3m", "property": "electric field gradients and quadrupole couplings", "method": {"name": "r²SCAN", "program": "dft", "known_error": "In our tests on 74 crystals, none a known magnet or with a U, 83 quadrupole couplings lay typically 10% from the measured ones, but small ones can be far off, and in four salts with nearly degenerate d orbitals Fe's Mössbauer splittings were mostly 1.6 to 3 times too large."}, "notes": ["The gradients are for atoms at rest. Vzz is the tensor's principal value of largest size. A coupling is the size of eQVzz/h, for the isotope's tabulated quadrupole moment Q (Stone, IAEA, INDC(NDS)-0833, 2021). A site's number counts its element's sites in the structure's order.", "The remaining notes are on the crystal's structure and ground state.", "Without a U, r²SCAN can turn an insulating oxide or halide with moments into a metal.", "r²SCAN can give a metal moments that are too large, or that the real one lacks, and can choose the wrong order."], "caution": "Some of these results are doubtful; see the notes after them.", "structure": {"origin_choice": 2, "cell": {"a": 10.085}, "sites": [["Ag", "16c", 0, 0, 0], ["Ru", "16d", 0.5, 0.5, 0.5], ["O", "8a", 0.125, 0.125, 0.125], ["O", "48f", 0.4311, 0.125, 0.125]], "relaxed_in": "r²SCAN", "starting_structure": "a guess, made by putting other elements into another crystal's structure, and relaxing or resizing it with learned potentials"}, "values": {"sites": {"Ag": {"Vzz_1e21_V_per_m2": 6.62, "asymmetry": 0.33}, "Ru": {"Vzz_1e21_V_per_m2": -4.39, "asymmetry": 0.61, "isotope": "101Ru", "quadrupole_coupling_size_MHz": 48.9, "highest_NQR_line_MHz": 13.8}, "O1": {"Vzz_1e21_V_per_m2": -1.54, "asymmetry": 0.0, "Vzz_axis": "along ⟨111⟩ (towards a neighbouring Ag)", "isotope": "17O", "quadrupole_coupling_size_MHz": 0.954, "highest_NQR_line_MHz": 0.286}, "O2": {"Vzz_1e21_V_per_m2": 5.52, "asymmetry": 0.0, "Vzz_axis": "along ⟨110⟩", "isotope": "17O", "quadrupole_coupling_size_MHz": 3.42, "highest_NQR_line_MHz": 1.02}}}, "ground_state": {"method": "r²SCAN", "program": "dft", "energy_above_hull_meV_per_atom": 0, "magnetic_order": "ferrimagnetic"}, "notes_on_the_results": {"notes": ["By Löwdin's projections, O1's p orbital along the axis of Vzz holds 1.66 electrons, and the two across it 1.63 each on average; O2's p orbital along the axis of Vzz holds 1.52 electrons, and the two across it 1.66 each on average. These counts move charge from anions to cations, so they compare only between sites with like neighbours, and to about 0.03 electron. In our tests an imbalance of under 0.2 electron followed the gradient poorly.", "The structure's symmetry would allow no gradient at O1, but the magnetic order, or a distortion too slight to be shown, breaks that symmetry.", "At Ag and Ru, a coarser mesh of k-points may change the gradient by up to a quarter, or by 0.04 × 10²¹ V/m² where it is small.", "The gradients are those of the magnetic state, whose order, uneven filling of the orbitals or slight distortion can give a site a gradient or an asymmetry that the structure's symmetry forbids. Where it makes a site's atoms differ, the largest is given. Vzz runs from +5.58 to +6.62 at Ag and from −4.39 to −2.87 at Ru. An NQR line leaves out the hyperfine field of that order, which would split it.", "The remaining notes are on the crystal's structure and ground state.", "In its magnetic order, a distortion strains the crystal by up to 0.4% and shifts atoms by up to 0.09 Å, which is averaged out in the structure that is given.", "The ground state leaves out spin–orbit coupling, which is strong on Ru, and can change or remove the moments, and with them the order and any gap."]}, "run_times": {"this_property": ["r²SCAN single point with electric field gradients, 2 runs (22 atoms, spin-polarised): 46 s (7×7×7 k-mesh) and 2.2 min (9×9×9 k-mesh) on 16 vCPUs (Intel Xeon).", "r²SCAN single point (22 atoms, 432 k-points, spin-polarised): 37 s on 16 vCPUs (AMD EPYC).", "Together these used 57 vCPU-minutes."]}}